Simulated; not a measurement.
{"formula": "CsRb2AlS3", "space_group": "C2/m", "property": "electric field gradients and quadrupole couplings", "method": {"name": "r²SCAN+rVV10", "program": "dft", "known_error": "In our tests on 74 crystals, 83 quadrupole couplings of various elements lay typically 10% from the measured ones, and within 25% four times in five, though small ones can be far off."}, "notes": ["The gradients are for atoms at rest. Vzz is the tensor's principal value of largest size. A coupling is the size of eQVzz/h, for the isotope's tabulated quadrupole moment Q (Stone, IAEA, INDC(NDS)-0833, 2021). A site's number counts its element's sites in the structure's order.", "The remaining notes are on the crystal's structure and ground state.", "The gap in r²SCAN+rVV10 is typically 20 to 30% too narrow, by our tests."], "structure": {"cell": {"a": 8.644, "b": 13.082, "c": 8.068, "beta": 105.12}, "sites": [["Cs", "4g", 0, 0.2225, 0], ["Rb", "4h", 0, 0.3214, 0.5], ["Rb", "4i", 0.1123, 0, 0.356], ["Al", "4i", 0.3458, 0, 0.844], ["S", "4i", 0.3817, 0, 0.1396], ["S", "8j", 0.2218, 0.1386, 0.7135]], "relaxed_in": "r²SCAN+rVV10", "starting_structure": "a calculated one, made by putting other elements into a structure from the Materials Project or the Crystallography Open Database and relaxing it with the learned potential PET-OMat"}, "values": {"sites": {"Cs": {"Vzz_1e21_V_per_m2": 6.33, "asymmetry": 0.55, "isotope": "133Cs", "quadrupole_coupling_size_MHz": 0.525, "highest_NQR_line_MHz": 0.109}, "Rb1": {"Vzz_1e21_V_per_m2": -4.23, "asymmetry": 0.01, "isotope": "87Rb", "quadrupole_coupling_size_MHz": 13.7, "highest_NQR_line_MHz": 6.83}, "Rb2": {"Vzz_1e21_V_per_m2": -2.31, "asymmetry": 0.33, "isotope": "87Rb", "quadrupole_coupling_size_MHz": 7.46, "highest_NQR_line_MHz": 3.8}, "Al": {"Vzz_1e21_V_per_m2": 1.97, "asymmetry": 0.54, "Vzz_axis": "at 90° to its shortest bond (to S)", "isotope": "27Al", "quadrupole_coupling_size_MHz": 6.99, "highest_NQR_line_MHz": 1.99}, "S1": {"Vzz_1e21_V_per_m2": -5.07, "asymmetry": 0.62, "isotope": "33S", "quadrupole_coupling_size_MHz": 8.52, "highest_NQR_line_MHz": 4.52}, "S2": {"Vzz_1e21_V_per_m2": 5.68, "asymmetry": 0.37, "isotope": "33S", "quadrupole_coupling_size_MHz": 9.53, "highest_NQR_line_MHz": 4.87}}}, "ground_state": {"method": "r²SCAN+rVV10", "program": "dft", "energy_above_hull_meV_per_atom": 0, "magnetic_order": "none"}, "notes_on_the_results": {"notes": ["By Löwdin's projections, Al's p orbital along the axis of Vzz holds 0.55 electrons, and the two across it 0.57 each on average. These counts move charge from anions to cations, so they compare only between sites with like neighbours, and to about 0.03 electron. In our tests an imbalance of under 0.2 electron followed the gradient poorly."]}, "run_times": {"this_property": ["r²SCAN+rVV10 single point with electric field gradients (14 atoms, 84 k-points): 13 s on 16 vCPUs (Intel Xeon).", "r²SCAN+rVV10 single point (14 atoms, 84 k-points): 16 s on 16 vCPUs (Intel Xeon).", "Together these used 7.7 vCPU-minutes."]}}